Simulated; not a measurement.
{"material": "amorphous SiO₂/largely crystalline HfO₂ with an oxide layer of 75% Ba and 25% Nb", "family": "dipole layers between amorphous silica and largely crystalline hafnia", "design": {"dopant": "Nb", "codopant": "Ba", "share": 75}, "added_cations_1e14_per_cm2": {"Ba": 5.44, "Nb": 1.81}, "method": "Learned potentials made this structure. NEP89 quenched the two films, and PET-MAD relaxed them, and then, with every mass set to 25 u, melted the middle of the stack at 5000 K, held it at 3200 K for 4.5 ps, cooled it to 1400 K in 9 ps and then to 100 K, and relaxed it. r²SCAN at 500 eV (PAW, Γ point, dipole correction) then relaxed it for up to 12 steps, towards 0.12 eV/Å. Atoms tagged 0 stayed where the potentials put them, and those tagged 2 moved as one body. The undoped stacks' and crystalline oxides' values were calculated beforehand in the DFT code, with the same PAW files. A threshold shift is the vacuum step of a blank, which is the same stack with a layer of HfO₂, less this stack's.", "check_against_measurements": "This method missed its check: for six elements, differences between mean shifts were 0.32 V off, where 0.25 was allowed and predicting no change gives 0.44. That supports a large change's direction, and not its size. The other quantities are unchecked. No measured shift was compared for Ba. No measured shift was compared for Nb.", "limits": "There is no silicon channel, gate metal or fixed charge, and the layer was put at the interface by hand. The potentials have no explicit long-range electrostatics. PET-MAD's energies favour large dipoles more than r²SCAN's do, so it probably exaggerates differences between layers. The slab's free faces can set its gap. The melt's height is fixed by an assumed volume for each oxide, which the added thickness mostly repeats.", "note": "This is one small glass. Its step scatters from glass to glass by 0.6 to 1.2 V, depending on the layer, so only the mean of many is a prediction. A state's shares are as the DFT code divides it among the atoms, and another division would give other shares.", "zero_of_the_shifts": "The blank only adds HfO₂ to HfO₂, which should shift nothing, yet its vacuum step lies 0.26 ± 0.05 V from that of the stack with no layer, for an unknown cause. So the zero of these shifts is unsure by about that much, and those from the blank were mostly more negative than the measured ones.", "threshold_shift_of_all_cells_V": {"mean": -1.18, "standard_error": 0.075, "cells": 127, "mean_from_the_stack_with_no_layer": -0.92}, "r2SCAN": {"vacuum_step_hafnia_less_silica_eV": 0.724, "slab_gap_eV": 3.335, "highest_filled_state_shares": {"O": 0.96, "Si": 0.0, "Hf": 0.04, "Ba": 0.0, "Nb": 0.0}, "lowest_empty_state_shares": {"O": 0.35, "Si": 0.01, "Hf": 0.05, "Ba": 0.01, "Nb": 0.58}, "threshold_shift_V": -2.346, "largest_force_left_eV_per_angstrom": 0.102, "dopants": {"Ba": {"effective_coordination_number": 5.55, "oxygen_bond_angstrom": 2.69, "share_of_its_oxygens_on_Si": 0.63, "share_of_its_oxygens_on_Hf": 0.47}, "Nb": {"effective_coordination_number": 5.08, "oxygen_bond_angstrom": 1.958, "share_of_its_oxygens_on_Si": 0.17, "share_of_its_oxygens_on_Hf": 0.83}}, "Si_O_Si_bridges": 42, "oxygens_on_one_Si": 12, "O_O_bonds": 0}, "structure_from_the_learned_potentials": {"cell_angstrom": [10.5, 10.5, 29.0], "elements": "O Si O Si O O O Si Si Si Si O O O O O O O Si O O O O O O O O Si Si O O O Si Si Si Si O O O O O Si O Si Si O O Si O O O Si Si Si O O Si O O O O O O O O O O Si Si O O Si O O O O Hf O Hf O Hf O O O O O O O Hf O O O O Hf O Hf Hf Hf Hf Hf O O O O O O O O Hf Hf O O O O O O O O Hf Hf O O Hf O Hf O O Hf O Hf O Hf O O Hf O Hf O Hf Hf O Hf O O Ba O Ba O Ba O Nb O O O Ba O O Ba Ba Nb O O O", "tags": "1110001101110111100011001101110100101100111100011110000000010000010000011221121111111212211212212211222212111121112221121222222221121121221211221111111111111111111", "positions_angstrom": [[8.304, 5.936, 11.968], [3.223, 10.249, 15.152], [6.532, 4.012, 11.889], [8.991, 2.382, 6.136], [5.299, 9.043, 7.035], [9.316, 6.219, 5.05], [2.252, 9.9, 16.414], [9.465, 1.532, 10.943], [4.609, 7.704, 7.618], [0.326, 4.401, 10.133], [6.693, 2.404, 11.469], [3.294, 2.404, 10.22], [9.418, 9.768, 7.398], [3.985, 3.921, 15.192], [7.164, 5.367, 9.602], [3.296, 7.175, 11.365], [4.131, 5.272, 9.486], [3.86, 3.095, 7.923], [1.38, 1.75, 6.495], [6.755, 5.609, 5.043], [10.446, 2.843, 10.643], [4.68, 7.725, 9.238], [10.026, 8.776, 5.049], [5.055, 3.831, 5.784], [5.666, 1.464, 12.201], [8.866, 1.001, 9.537], [8.08, 2.36, 7.49], [4.41, 6.566, 10.441], [9.87, 6.228, 12.35], [7.878, 9.089, 11.454], [10.437, 7.407, 7.248], [6.701, 2.407, 9.822], [5.292, 5.45, 5.716], [2.692, 6.386, 6.067], [2.779, 1.204, 9.325], [8.342, 5.941, 8.676], [5.742, 6.44, 11.401], [9.707, 5.285, 9.321], [0.071, 2.704, 6.408], [8.96, 0.892, 5.432], [1.708, 4.384, 9.325], [4.2, 2.509, 16.056], [0.414, 5.3, 11.501], [9.43, 9.132, 11.288], [9.948, 10.167, 5.899], [8.339, 5.241, 7.235], [8.464, 3.611, 5.217], [7.545, 1.524, 8.758], [10.071, 0.15, 11.635], [10.2, 7.856, 12.094], [4.552, 9.264, 15.101], [4.161, 2.634, 6.401], [5.199, 0.071, 7.55], [8.218, 5.172, 5.616], [0.951, 0.298, 5.897], [2.693, 2.35, 5.73], [10.4, 7.28, 5.617], [2.547, 5.174, 7.16], [3.906, 0.121, 8.528], [10.06, 8.775, 9.741], [8.208, 7.57, 8.517], [5.4, 6.366, 7.083], [3.919, 6.022, 5.033], [6.625, 0.3, 8.258], [1.715, 1.569, 8.058], [3.858, 1.256, 15.126], [4.995, 1.237, 6.424], [9.597, 8.398, 8.247], [3.162, 4.442, 8.488], [3.12, 7.67, 6.961], [1.366, 6.71, 5.215], [6.982, 5.41, 11.199], [8.042, 10.227, 20.054], [1.889, 9.857, 23.963], [1.89, 6.359, 23.967], [5.77, 2.622, 16.457], [4.07, 4.769, 19.876], [1.888, 2.856, 23.963], [6.603, 2.872, 18.326], [9.823, 6.729, 16.69], [9.546, 1.028, 19.817], [7.032, 9.557, 16.801], [3.048, 2.764, 17.171], [7.537, 4.636, 18.446], [5.844, 6.144, 20.323], [4.294, 4.609, 21.954], [7.105, 7.204, 15.64], [9.544, 4.615, 21.952], [3.04, 8.108, 23.539], [5.573, 0.931, 18.476], [0.346, 10.03, 20.168], [9.548, 8.107, 21.954], [1.71, 5.743, 16.098], [3.037, 1.107, 23.536], [6.815, 1.11, 22.15], [0.608, 6.184, 18.199], [0.454, 9.857, 22.434], [5.705, 6.359, 22.438], [3.67, 8.26, 19.863], [6.681, 9.664, 18.87], [9.541, 1.114, 21.951], [1.569, 4.609, 22.149], [9.58, 9.861, 23.902], [9.578, 2.861, 23.903], [9.83, 9.343, 17.562], [9.582, 6.359, 23.909], [9.872, 6.22, 19.688], [8.612, 3.698, 15.478], [5.51, 8.123, 16.386], [1.374, 2.986, 18.608], [6.819, 4.61, 22.148], [1.82, 7.848, 18.536], [3.151, 6.439, 20.326], [2.899, 10.196, 19.425], [4.29, 1.108, 21.953], [7.141, 6.358, 23.966], [4.331, 9.86, 23.911], [0.696, 2.928, 14.724], [1.186, 9.773, 18.283], [8.286, 1.109, 23.535], [8.258, 1.839, 18.384], [4.331, 6.356, 23.907], [8.29, 8.108, 23.538], [1.574, 8.108, 22.147], [3.037, 4.606, 23.537], [7.138, 2.861, 23.964], [6.821, 8.107, 22.149], [5.701, 2.86, 22.437], [7.14, 9.857, 23.964], [4.211, 1.172, 19.896], [4.888, 8.312, 18.273], [5.702, 9.858, 22.438], [3.028, 2.846, 19.872], [2.346, 4.966, 18.478], [0.452, 2.859, 22.434], [0.232, 2.728, 20.25], [8.288, 4.609, 23.537], [1.566, 1.108, 22.147], [10.384, 4.475, 15.45], [0.454, 6.36, 22.438], [5.596, 2.943, 20.177], [7.793, 6.131, 19.589], [4.296, 8.114, 21.956], [4.328, 2.858, 23.906], [2.081, 8.483, 9.634], [8.262, 2.058, 11.9], [5.59, 9.464, 12.334], [10.132, 5.9, 13.891], [2.384, 1.91, 12.529], [0.514, 1.244, 18.079], [3.396, 5.063, 16.671], [5.259, 9.752, 20.38], [9.262, 9.022, 14.965], [2.479, 10.056, 13.75], [1.187, 7.947, 14.552], [0.138, 4.184, 17.542], [2.054, 0.2, 10.355], [9.361, 1.253, 15.832], [6.6, 4.773, 14.785], [8.648, 8.253, 16.474], [4.345, 6.501, 15.971], [4.82, 4.727, 17.99], [7.56, 7.718, 18.481]]}, "structure_after_r2SCAN": {"cell_angstrom": [10.5, 10.5, 29.0], "elements": "O Si O Si O O O Si Si Si Si O O O O O O O Si O O O O O O O O Si Si O O O Si Si Si Si O O O O O Si O Si Si O O Si O O O Si Si Si O O Si O O O O O O O O O O Si Si O O Si O O O O Hf O Hf O Hf O O O O O O O Hf O O O O Hf O Hf Hf Hf Hf Hf O O O O O O O O Hf Hf O O O O O O O O Hf Hf O O Hf O Hf O O Hf O Hf O Hf O O Hf O Hf O Hf Hf O Hf O O Ba O Ba O Ba O Nb O O O Ba O O Ba Ba Nb O O O", "tags": "1110001101110111100011001101110100101100111100011110000000010000010000011221121111111212211212212211222212111121112221121222222221121121221211221111111111111111111", "positions_angstrom": [[8.378, 5.975, 11.976], [3.972, 10.219, 14.855], [6.622, 4.056, 11.867], [8.991, 2.382, 6.136], [5.299, 9.043, 7.035], [9.316, 6.219, 5.05], [2.96, 9.848, 16.048], [9.51, 1.534, 10.918], [4.609, 7.704, 7.618], [0.333, 4.405, 10.108], [6.755, 2.461, 11.431], [3.323, 2.427, 10.166], [9.418, 9.768, 7.398], [4.827, 3.893, 14.793], [7.174, 5.383, 9.608], [3.297, 7.146, 11.381], [4.139, 5.272, 9.484], [3.86, 3.095, 7.923], [1.38, 1.75, 6.495], [6.755, 5.609, 5.043], [10.433, 2.862, 10.565], [4.676, 7.722, 9.241], [10.026, 8.776, 5.049], [5.055, 3.831, 5.784], [5.675, 1.538, 12.088], [8.878, 0.981, 9.529], [8.08, 2.36, 7.49], [4.42, 6.553, 10.447], [9.972, 6.275, 12.332], [7.95, 9.044, 11.407], [10.437, 7.407, 7.248], [6.758, 2.458, 9.785], [5.292, 5.45, 5.716], [2.692, 6.386, 6.067], [2.774, 1.205, 9.33], [8.342, 5.941, 8.676], [5.77, 6.472, 11.38], [9.719, 5.306, 9.299], [0.071, 2.704, 6.408], [8.96, 0.892, 5.432], [1.714, 4.391, 9.299], [5.051, 2.521, 15.715], [0.462, 5.321, 11.45], [9.495, 9.141, 11.273], [9.948, 10.167, 5.899], [8.339, 5.241, 7.235], [8.464, 3.611, 5.217], [7.567, 1.518, 8.755], [10.105, 0.16, 11.612], [10.315, 7.87, 12.008], [5.306, 9.248, 14.764], [4.161, 2.634, 6.401], [5.199, 0.071, 7.55], [8.218, 5.172, 5.616], [0.951, 0.298, 5.897], [2.693, 2.35, 5.73], [10.4, 7.28, 5.617], [2.547, 5.174, 7.16], [3.906, 0.121, 8.528], [10.097, 8.804, 9.707], [8.208, 7.57, 8.517], [5.4, 6.366, 7.083], [3.919, 6.022, 5.033], [6.625, 0.3, 8.258], [1.715, 1.569, 8.058], [4.586, 1.226, 14.894], [4.995, 1.237, 6.424], [9.597, 8.398, 8.247], [3.162, 4.442, 8.488], [3.12, 7.67, 6.961], [1.366, 6.71, 5.215], [7.036, 5.467, 11.206], [8.868, 10.369, 19.764], [2.698, 10.009, 23.609], [2.699, 6.511, 23.613], [6.624, 2.594, 16.076], [5.014, 4.906, 19.49], [2.697, 3.009, 23.609], [7.465, 3.047, 17.958], [10.796, 6.85, 16.492], [10.361, 1.158, 19.488], [7.857, 9.607, 16.509], [3.895, 2.869, 16.811], [8.489, 4.756, 18.34], [6.705, 6.277, 19.972], [5.103, 4.762, 21.6], [7.974, 7.225, 15.501], [10.353, 4.767, 21.598], [3.849, 8.26, 23.185], [6.487, 1.071, 18.167], [1.189, 10.178, 19.836], [10.357, 8.259, 21.6], [2.568, 5.689, 15.589], [3.846, 1.26, 23.182], [7.624, 1.262, 21.796], [1.538, 6.328, 18.021], [1.263, 10.009, 22.08], [6.514, 6.511, 22.084], [4.494, 8.402, 19.52], [7.534, 9.766, 18.578], [10.35, 1.266, 21.597], [2.378, 4.762, 21.795], [10.39, 10.013, 23.548], [10.388, 3.014, 23.549], [10.584, 9.533, 17.318], [10.391, 6.511, 23.555], [10.879, 6.393, 19.534], [9.276, 3.748, 15.61], [6.342, 8.183, 16.085], [2.237, 3.084, 18.31], [7.628, 4.763, 21.794], [2.69, 8.012, 18.248], [4.03, 6.559, 19.918], [3.755, 10.378, 19.002], [5.1, 1.261, 21.599], [7.95, 6.511, 23.612], [5.14, 10.012, 23.557], [1.261, 3.061, 14.502], [1.996, 9.907, 17.969], [9.095, 1.262, 23.181], [9.104, 1.965, 18.061], [5.14, 6.509, 23.553], [9.1, 8.26, 23.183], [2.383, 8.261, 21.793], [3.846, 4.759, 23.183], [7.947, 3.013, 23.61], [7.63, 8.26, 21.795], [6.51, 3.012, 22.083], [7.949, 10.01, 23.61], [5.083, 1.317, 19.542], [5.754, 8.386, 17.953], [6.511, 10.01, 22.084], [3.902, 2.991, 19.513], [3.29, 5.09, 18.076], [1.26, 3.012, 22.08], [1.068, 2.856, 19.912], [9.098, 4.762, 23.183], [2.374, 1.26, 21.793], [11.001, 4.58, 15.364], [1.262, 6.512, 22.084], [6.458, 3.093, 19.819], [8.731, 6.252, 19.451], [5.105, 8.267, 21.602], [5.137, 3.011, 23.552], [2.09, 8.49, 9.637], [8.307, 2.079, 11.872], [5.571, 9.495, 11.995], [10.325, 5.939, 13.845], [2.961, 2.129, 12.632], [1.382, 1.38, 17.718], [4.209, 5.068, 16.282], [6.078, 9.889, 20.026], [10.12, 9.029, 14.735], [3.255, 10.057, 13.422], [1.915, 7.864, 14.116], [1.008, 4.368, 17.36], [2.089, 0.191, 10.36], [10.005, 1.264, 15.623], [7.388, 4.871, 14.642], [9.504, 8.301, 16.267], [5.223, 6.517, 15.659], [5.772, 4.694, 17.583], [8.519, 7.82, 18.296]]}, "run_times": ["melt and quench of 2 cells with the learned potential PET-MAD, 64 runs (163 atoms): 2,901 to 10,385 s each on 4 vCPUs (AMD EPYC, Intel Xeon).", "r²SCAN relaxation, 127 runs (163 atoms): 127 to 1,508 s each on 16 vCPUs (AMD EPYC, Intel Xeon).", "HSE06 single point, 4 runs (163 atoms): 476 to 915 s each on 16 vCPUs (AMD EPYC, Intel Xeon)."]}